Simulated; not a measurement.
{"subject": "A step of wet etching: the Hf–N bond of Hf(OH)₃–NH₂, attacked in water by H₃O⁺ (hydrolysis), with 3 further water molecules", "context": "The cluster is a free molecule that stands for one site of the oxidised surface of a nitride of Hf, with no lattice to hold it. A metal starts with at most four neighbours here, fewer than it has in many solids, and so may react far more easily than its film. Its levels include its uptake of water, which is taken to be fast, so they aren't like for like with a nonmetal's. It can take up only the case's own few waters, which it shares with any second metal, so it may still have too few. The etchant is met in acid baths. Clusters and etchants are crossed systematically, so this needn't be a workable etch, and one step's rate isn't a film's etch rate.", "cluster_smiles": "[OH][Hf:1]([OH])([OH])[NH2:2]", "etchant_smiles": "[OH3+:3]", "numbered_atoms": "1 is the centre, 2 leaves it, and 3 or an atom like it attacks. Protons on N, O, S and halogens are free to move, so the names are of the starting forms.", "total_charge": 1, "method": {"search": "A learned potential (OrbMol-v2), with a correction for the solvent that we fitted to DFT, searched at random for the complexes, intermediates and saddles, with protons passing directly or by way of the other molecules. It kept only paths on which the named etchant breaks the named bond, though a water may bind the centre too, and which leave the cluster's other bonds whole. So an attack by another of the molecules, on another bond or on a capping group may be faster. Most of that search ran on a quicker network that we taught to copy the potential, which then refined the lowest. A second search tried more of the waters on each metal, and other ways of sharing them and their protons, at the minima and saddles of the likelier paths, and a third did so again at those that then seemed to decide the barrier. DFT converged those that seemed clearly lower, and ωB97M-V chose among them. B3LYP-D4 binds each of a metal's ligands about 10 kJ/mol more weakly than ωB97M-V. That, and its liking for H₃O⁺, were then allowed for in choosing those forms, the paths and the side wells. All structures are closed shells, so no path by way of radicals, or of the solid's own electrons and holes, was searched.", "structures_and_vibrations": "B3LYP-D4 in PySCF, in a C-PCM continuum of water with SMD's radii (but at least 2 Å for metals), then converged the lowest candidates, followed each saddle downhill to both its ends by relaxations in short steps, and gave the vibrations, by differences of its forces. Its basis is def2-SVP on H to F, and def2-TZVP on heavier atoms without the main groups' f functions, with diffuse functions on N, chalcogens and halogens. Every structure, vibration and energy here is from DFT or beyond. ", "energies": "Final energies are single points by PySCF, in the def2-TZVPD basis with density fitting, in SMD's continuum of water at 25 °C, with SMD18's radii for Br and I and at least 2 Å for each metal. Elements past Kr have def2's scalar-relativistic core potentials, and there is no other relativity, no spin–orbit coupling and no counterpoise correction. The second continuum is C-PCM, with 1.2 times the van der Waals radii (1.32 Å for H, and at least 2.4 Å for metals) and no surface tensions. The values in a vacuum are on the same structures. There most ions with two or more negative charges don't bind their last electrons, which only the basis holds in. CCSD(T) is a composite estimate of its basis limit in a vacuum, with ωB97M-V's solvation energy added: Hartree–Fock in quadruple zeta, MP2's correlation extrapolated from triple and quadruple zeta (both by PySCF), and Psi4's DLPNO-CCSD(T) less its local MP2 in triple zeta, with its normal cut-offs, but for a tight one on pairs and looser ones on triples. The bases are jun-cc-pV(n+d)Z for H, B to F and Al to Cl, cc-pwCVnZ for the d block, and aug-cc-pwCVnZ less its highest diffuse shell for the heavier p block, with core potentials from Cu on. The d block's outer cores and the heavier p block's d shells are correlated, and other cores are frozen. On 14 small reactions of ours, the local approximation was 0.014 eV (0.6% of their mean size) from canonical CCSD(T) on average, and at most 0.04 eV (3%), and bound every complex a little too weakly.", "charges_and_bond_orders": "Charges, Wiberg's bond orders (both in intrinsic atomic orbitals) and frontier levels are ωB97M-V's in SMD. Atoms are numbered by their lines in that point's own structure, and angles are in degrees.", "free_energies": "A free energy adds to each method's energy the zero-point and thermal terms of a rigid rotor and harmonic oscillator, with Grimme's free-rotor entropy for soft modes, at 1 mol/L. Each state is the lowest arrangement that was found for it, with no symmetry number or entropy of conformers, so values are for one bond. Changes of conformer and of hydrogen bonds, the moves of protons away from an intermediate's centre or within the reactants' and products' complexes, and a metal's uptake of water are all taken to be fast.", "barriers_and_rates": "The barrier is the largest rise in free energy along the path, from the separate reactants, their complex, or any intermediate that is reached before that rise's top. B3LYP-D4, with estimated thermal terms, judges which minima off the path are so reached. But where such a minimum seemed deep enough to raise the barrier, and its way in lay within about 30 kJ/mol of that top, ωB97M-V at 25 °C settles it for all methods. Every method's barrier is along the path that is lowest by ωB97M-V, which needn't be its own lowest. Rates are Eyring's, with no tunnelling or recrossing. The continuum is that of pure water at 25 °C at every temperature, which is a rough stand-in for a hot or concentrated bath, and its own entropy is counted in the energy. Bringing molecules together costs a gas's entropy here, so a barrier from the separate reactants probably grows too fast with temperature, by roughly 15 kJ/mol in 100 K, and these rates give no reliable activation energy."}, "known_errors": "These calculations missed their check against measurements, in every method. On 31 measured rates of molecules in water, ωB97M-V's barriers are 13 kJ/mol (17%) off on average, which is over a hundredfold in rate. It orders 49 of 53 clearly different pairs of molecules' rates rightly, but its differences are about as far off as the measured ones are large. Against 19 etch rates of Si, Ge and their compounds, each taken as one site's barrier, it's 27 kJ/mol (30%) off, and orders only 16 of 21 clear pairs rightly, so it doesn't predict selectivities. Its 22 activation energies are 30 kJ/mol (51%) too low on average. No molecule tested an oxidation, fluoride's attack on Si, or any bond of Si or Ge but Si–O, and nothing tested HfO₂, ZrO₂, a low-k film or any III–V compound but AlN. For metals, ωB97M-V's barriers are 15 kJ/mol (29%) too low on average for eight exchanges on dissolved Al and Ga. Against nine etch rates of metals' oxides they are 44 (54%) too low, and order only 8 of 14 clear pairs rightly. Water's own path also runs in such a bath, so a barrier above water's doesn't mean that this etchant slows the step. In our own tests, three new searches in place of the one, with an earlier and less thorough way of following them up, moved 102 barriers by 4 kJ/mol (6%) on average, 13 of them by over 10, and by at most 26. Converging and vibrating the structures again in a triple-zeta basis on every atom moved 21 smaller cases' barriers by 1.2 kJ/mol (1.4%) on average, and by at most 4. The forces leave out the grid's response. Adding it, on a finer grid, moved 34 structures' free energies by 0.3 kJ/mol on average (0.4% of a typical barrier), and by at most 3.", "separate_reactants": {"about": "The zero of every level is the cluster alone at 1 mol/L, and the etchant together with its waters at 1 mol/L, each in the continuum. Its metal has taken up no more water there, so the other levels include any that it then binds.", "cluster": {"centre": "Hf2", "centre's_charge": 1.83, "centre's_neighbours": [{"atoms": "Hf2–N1", "group": "NH₂, which leaves", "length_ang": 2.054, "bond_order": 0.94, "charge": -1.02, "hydrogen_bonds_accepted": 0}, {"atoms": "Hf2–O3", "group": "OH", "length_ang": 1.99, "bond_order": 0.88, "charge": -0.87, "hydrogen_bonds_accepted": 0, "angle_from_the_leaving_atom": 107}, {"atoms": "Hf2–O4", "group": "OH", "length_ang": 1.997, "bond_order": 0.85, "charge": -0.88, "hydrogen_bonds_accepted": 0, "angle_from_the_leaving_atom": 110}, {"atoms": "Hf2–O5", "group": "OH", "length_ang": 1.996, "bond_order": 0.87, "charge": -0.88, "hydrogen_bonds_accepted": 0, "angle_from_the_leaving_atom": 108}], "highest_filled_eV": -9.414, "lowest_empty_eV": 0.663}, "etchant_with_its_waters": {"molecules": "H₃O⁺ + 3 H₂O", "highest_filled_eV": -12.24, "imaginary_modes_counted_as_real_per_cm": ["30i"]}}, "mechanism": "hydrolysis, in which the metal's uptake of water isn't counted as a step of its own", "lowest_path_found": [{"point": "the reactants' complex", "molecules": "HfH₁₀NO₅⁺ + 2 H₂O", "free_energy_at_25_C_kJ_per_mol": {"ωB97M-V": -137.0, "PBE0-D3(BJ)": -121.7, "r²SCAN-D4": -132.4, "LC-ωPBE-D3(BJ)": -134.9, "ωB97M-V in C-PCM": -158.1}, "energy_without_thermal_terms_by_ωB97M-V_kJ_per_mol": -220.6, "centre": "Hf2", "centre's_charge": 1.72, "centre's_neighbours": [{"atoms": "Hf2–N5", "group": "NH₃, which leaves", "length_ang": 2.378, "bond_order": 0.35, "charge": -0.8, "hydrogen_bonds_accepted": 0}, {"atoms": "Hf2–O1", "group": "OH", "length_ang": 2.048, "bond_order": 0.73, "charge": -0.84, "hydrogen_bonds_accepted": 1, "angle_from_the_leaving_atom": 162}, {"atoms": "Hf2–O3", "group": "OH", "length_ang": 1.944, "bond_order": 1.02, "charge": -0.79, "hydrogen_bonds_accepted": 0, "angle_from_the_leaving_atom": 90}, {"atoms": "Hf2–O4", "group": "OH", "length_ang": 1.999, "bond_order": 0.86, "charge": -0.86, "hydrogen_bonds_accepted": 0, "angle_from_the_leaving_atom": 89}, {"atoms": "Hf2–O8", "group": "OH₂", "length_ang": 2.289, "bond_order": 0.33, "charge": -0.71, "hydrogen_bonds_accepted": 0, "angle_from_the_leaving_atom": 80}, {"atoms": "Hf2–O9", "group": "OH₂", "length_ang": 2.287, "bond_order": 0.34, "charge": -0.71, "hydrogen_bonds_accepted": 0, "angle_from_the_leaving_atom": 80}]}, {"point": "saddle 1", "what": "Between the two ends of its descents, Hf2–N5 breaks.", "unstable_mode_per_cm": "176i", "that_mode_mostly_changes": ["Hf2–N5"], "free_energy_at_25_C_kJ_per_mol": {"ωB97M-V": -94.1, "PBE0-D3(BJ)": -71.5, "r²SCAN-D4": -88.8, "LC-ωPBE-D3(BJ)": -85.6, "ωB97M-V in C-PCM": -108.8}, "energy_without_thermal_terms_by_ωB97M-V_kJ_per_mol": -179.3, "centre": "Hf2", "centre's_charge": 1.74, "centre's_neighbours": [{"atoms": "Hf2–N5", "group": "NH₃, which leaves", "length_ang": 2.984, "bond_order": 0.12, "charge": -0.84, "hydrogen_bonds_accepted": 1}, {"atoms": "Hf2–O1", "group": "OH", "length_ang": 2.02, "bond_order": 0.84, "charge": -0.86, "hydrogen_bonds_accepted": 0, "angle_from_the_leaving_atom": 155}, {"atoms": "Hf2–O3", "group": "OH", "length_ang": 2.012, "bond_order": 0.82, "charge": -0.87, "hydrogen_bonds_accepted": 0, "angle_from_the_leaving_atom": 67}, {"atoms": "Hf2–O4", "group": "OH", "length_ang": 2.005, "bond_order": 0.85, "charge": -0.86, "hydrogen_bonds_accepted": 0, "angle_from_the_leaving_atom": 79}, {"atoms": "Hf2–O6", "group": "OH₂", "length_ang": 2.34, "bond_order": 0.3, "charge": -0.71, "hydrogen_bonds_accepted": 0, "angle_from_the_leaving_atom": 61}, {"atoms": "Hf2–O7", "group": "OH₂", "length_ang": 2.27, "bond_order": 0.35, "charge": -0.7, "hydrogen_bonds_accepted": 0, "angle_from_the_leaving_atom": 82}, {"atoms": "Hf2–O8", "group": "OH₂", "length_ang": 2.313, "bond_order": 0.33, "charge": -0.7, "hydrogen_bonds_accepted": 0, "angle_from_the_leaving_atom": 131}]}, {"point": "the products' complex", "molecules": "HfH₈O₆ + NH₄⁺ + H₂O", "free_energy_at_25_C_kJ_per_mol": {"ωB97M-V": -149.6, "PBE0-D3(BJ)": -134.2, "r²SCAN-D4": -149.1, "LC-ωPBE-D3(BJ)": -147.2, "ωB97M-V in C-PCM": -175.4}, "energy_without_thermal_terms_by_ωB97M-V_kJ_per_mol": -227.8, "centre": "Hf2", "centre's_charge": 1.73, "centre's_neighbours": [{"atoms": "Hf2–N5", "group": "NH₄, which leaves", "length_ang": 4.068, "bond_order": 0, "charge": -0.62, "hydrogen_bonds_accepted": 0}, {"atoms": "Hf2–O1", "group": "OH₂", "length_ang": 2.341, "bond_order": 0.29, "charge": -0.7, "hydrogen_bonds_accepted": 0}, {"atoms": "Hf2–O3", "group": "OH", "length_ang": 2.028, "bond_order": 0.8, "charge": -0.89, "hydrogen_bonds_accepted": 0}, {"atoms": "Hf2–O4", "group": "OH", "length_ang": 2.083, "bond_order": 0.65, "charge": -0.88, "hydrogen_bonds_accepted": 1}, {"atoms": "Hf2–O6", "group": "OH", "length_ang": 2.043, "bond_order": 0.74, "charge": -0.84, "hydrogen_bonds_accepted": 1}, {"atoms": "Hf2–O7", "group": "OH", "length_ang": 2.01, "bond_order": 0.84, "charge": -0.87, "hydrogen_bonds_accepted": 0}, {"atoms": "Hf2–O8", "group": "OH₂", "length_ang": 2.333, "bond_order": 0.3, "charge": -0.71, "hydrogen_bonds_accepted": 0}]}], "barrier": {"at_25_C_kJ_per_mol": {"ωB97M-V": 42.9, "PBE0-D3(BJ)": 50.1, "r²SCAN-D4": 43.6, "LC-ωPBE-D3(BJ)": 49.3, "ωB97M-V in C-PCM": 49.3}, "range_over_the_methods_kJ_per_mol": 7.2, "that_range_as_percent_of_ωB97M-V's_barrier": 17, "by_ωB97M-V_it_runs": "from the reactants' complex to saddle 1", "its_parts_by_ωB97M-V_kJ_per_mol": {"energy_in_a_vacuum": 59.3, "the_continuum": -18.0, "zero_point_energy": -0.7, "thermal_enthalpy": -0.9, "minus_T_times_entropy": 3.2}, "the_same_rise_by_the_structures'_B3LYP-D4_kJ_per_mol": 59.2}, "rates": [{"celsius": 25, "barrier_by_ωB97M-V_kJ_per_mol": 42.9, "log10_of_the_rate_per_second_with_1_mol_per_L_of_etchant": {"ωB97M-V": 5.3, "PBE0-D3(BJ)": 4.0, "r²SCAN-D4": 5.2, "LC-ωPBE-D3(BJ)": 4.2, "ωB97M-V in C-PCM": 4.2}}, {"celsius": 80, "barrier_by_ωB97M-V_kJ_per_mol": 43.3, "log10_of_the_rate_per_second_with_1_mol_per_L_of_etchant": {"ωB97M-V": 6.5, "PBE0-D3(BJ)": 5.4, "r²SCAN-D4": 6.4, "LC-ωPBE-D3(BJ)": 5.5, "ωB97M-V in C-PCM": 5.5}}, {"celsius": 160, "barrier_by_ωB97M-V_kJ_per_mol": 44.0, "log10_of_the_rate_per_second_with_1_mol_per_L_of_etchant": {"ωB97M-V": 7.7, "PBE0-D3(BJ)": 6.8, "r²SCAN-D4": 7.6, "LC-ωPBE-D3(BJ)": 6.9, "ωB97M-V in C-PCM": 6.9}}], "net_reaction": {"about": "That bond's reaction with the neutral reagent, between separate molecules in the continuum with no explicit water, each at 1 mol/L but for water, which is pure. Against eight measured equilibria, ωB97M-V's net reactions are 28 kJ/mol (109%) too favourable for the four in which HF replaces a borate's OH, and 6 (47%) off on average for the rest.", "smiles": "O + [NH2][Hf]([OH])([OH])[OH] >> N + [OH][Hf]([OH])([OH])[OH]", "free_energy_at_25_C_kJ_per_mol": {"ωB97M-V": -71.0, "PBE0-D3(BJ)": -68.7, "r²SCAN-D4": -73.1, "LC-ωPBE-D3(BJ)": -71.9, "CCSD(T)": -71.5, "ωB97M-V in C-PCM": -69.5}, "energy_without_thermal_terms_by_ωB97M-V_kJ_per_mol": -62.8}, "starts_in_the_search": 9994, "series": ["M(OH)₃–NH₂, in which what changes is the element M", "Hf(OH)₃–NH₂ with each etchant"], "structures_ang": {"the separate cluster": ["N 1.105 -0.225 -1.307", "Hf -0.264 0.081 0.194", "O -0.739 -1.718 0.900", "O 0.522 1.240 1.619", "O -1.797 1.097 -0.579", "H 1.235 0.368 -2.128", "H 1.769 -0.999 -1.350", "H -0.648 -2.032 1.810", "H 1.457 1.468 1.714", "H -2.638 0.719 -0.873"], "the reactants' complex": ["O 0.765 1.408 1.194", "Hf -0.978 0.548 0.549", "O -2.074 2.106 0.158", "O -1.823 -0.013 2.271", "N -2.522 -0.833 -0.621", "O 2.075 -1.108 -1.162", "O 3.245 0.550 0.572", "O 0.135 -1.449 0.638", "O -0.017 0.513 -1.526", "H 0.796 2.362 1.357", "H -2.648 2.821 -0.132", "H -1.579 -0.763 2.830", "H -2.659 -0.562 -1.599", "H -3.446 -0.797 -0.180", "H 2.686 -0.538 -0.618", "H 2.620 -1.688 -1.713", "H 0.911 -1.542 0.024", "H 2.353 0.918 0.828", "H 3.737 1.302 0.210", "H 0.415 -1.769 1.510", "H -2.241 -1.817 -0.628", "H -0.538 0.419 -2.339", "H 0.787 -0.065 -1.621"], "saddle 1": ["O 0.275 -1.970 -1.909", "Hf -0.426 -0.504 -0.709", "O -1.776 -1.776 0.074", "O -1.527 0.418 -2.108", "N -2.462 0.849 1.002", "O 0.022 1.656 0.070", "O 0.619 -0.748 1.292", "O 1.703 0.137 -1.342", "O 3.034 0.434 1.024", "H -0.324 -2.710 -2.087", "H -1.641 -2.733 0.054", "H -1.963 1.275 -2.009", "H -2.793 1.777 1.285", "H -2.414 0.289 1.856", "H 0.106 2.328 -0.627", "H -0.854 1.795 0.495", "H 3.859 -0.051 1.187", "H 1.535 -0.376 1.366", "H 0.622 -1.631 1.695", "H 2.315 0.334 -0.590", "H 2.137 -0.549 -1.876", "H -3.210 0.446 0.434", "H 3.164 1.310 1.423"], "the products' complex": ["O -1.260 -2.688 0.464", "Hf 0.498 -1.201 0.039", "O 1.150 -1.910 1.824", "O -0.922 -0.387 -1.249", "N 0.953 2.800 -0.533", "O 1.905 0.247 -0.276", "O 1.320 -2.564 -1.189", "O -0.739 0.188 1.448", "O -1.744 1.929 -0.361", "H -1.054 -3.514 0.930", "H 0.732 -1.912 2.695", "H -0.930 -0.676 -2.172", "H 1.255 3.399 0.243", "H -1.842 -2.929 -0.275", "H 2.776 0.207 0.144", "H 1.242 3.231 -1.417", "H 1.385 1.836 -0.436", "H 1.091 -3.501 -1.242", "H -1.583 1.082 -0.874", "H -0.294 0.526 2.240", "H -1.187 0.954 1.012", "H -0.083 2.699 -0.513", "H -2.667 2.186 -0.505"]}, "run_times": ["search by a learned potential (OrbMol-v2) plus a model of solvation, 7 runs (10 to 23 atoms): 53 to 1,107 s each on 16 vCPUs (AMD EPYC, Intel Xeon).", "convergence of saddles, with the descents to their ends, by B3LYP-D4 in C-PCM water, in PySCF, 2 runs (23 atoms): 335 to 351 s each on 8 vCPUs (AMD EPYC, Intel Xeon).", "relaxation of the lowest candidates by B3LYP-D4 in C-PCM water, in PySCF, 3 runs (23 atoms): 213 to 329 s each on 8 vCPUs (AMD EPYC).", "vibrations by B3LYP-D4 in C-PCM water, in PySCF, 4 runs (23 atoms): 599 to 743 s each on 16 vCPUs (AMD EPYC, Intel Xeon).", "def2-TZVPD single points in PySCF, in four functionals in SMD water, and in ωB97M-V also in C-PCM and a vacuum, 11 runs (3 to 23 atoms): 14 to 690 s each on 4 vCPUs (AMD EPYC, Intel Xeon).", "search by a learned potential (OrbMol-v2) plus a model of solvation, 4 runs (3 to 10 atoms): 10 to 290 s each on 4 vCPUs (AMD EPYC).", "relaxation of the lowest candidates by B3LYP-D4 in C-PCM water, in PySCF, 6 runs (3 to 13 atoms): 17 to 279 s each on 4 vCPUs (AMD EPYC, Intel Xeon).", "vibrations by B3LYP-D4 in C-PCM water, in PySCF, 6 runs (3 to 13 atoms): 7 to 259 s each on 4 vCPUs (AMD EPYC, Intel Xeon)."]}